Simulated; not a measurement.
{"formula": "Zr3NbSn2C2", "space_group": "P3m1", "property": "electric field gradients and quadrupole couplings", "method": {"name": "r²SCAN", "program": "dft", "known_error": "In our tests on 74 crystals, 83 quadrupole couplings of various elements lay typically 10% from the measured ones, and within 25% four times in five, though small ones can be far off."}, "notes": ["The gradients are for atoms at rest. Vzz is the tensor's principal value of largest size. A coupling is the size of eQVzz/h, for the isotope's tabulated quadrupole moment Q (Stone, IAEA, INDC(NDS)-0833, 2021). A site's number counts its element's sites in the structure's order.", "Spin–orbit coupling is left out, which can move the gradients at and beside Sn. In our tests it moved some heavy elements' by next to nothing, and Bi's in Bi₂Se₃ by over half."], "caution": "Some of these results are doubtful; see the notes after them.", "values": {"sites": {"Zr1": {"Vzz_1e21_V_per_m2": 3.44, "asymmetry": 0.0, "isotope": "91Zr", "quadrupole_coupling_size_MHz": 14.6, "highest_NQR_line_MHz": 4.39}, "Zr2": {"Vzz_1e21_V_per_m2": 3.53, "asymmetry": 0.0, "isotope": "91Zr", "quadrupole_coupling_size_MHz": 15.0, "highest_NQR_line_MHz": 4.51}, "Zr3": {"Vzz_1e21_V_per_m2": 4.07, "asymmetry": 0.0, "isotope": "91Zr", "quadrupole_coupling_size_MHz": 17.3, "highest_NQR_line_MHz": 5.19}, "Nb": {"Vzz_1e21_V_per_m2": 0.38, "asymmetry": 0.0, "Vzz_axis": "along c", "isotope": "93Nb", "quadrupole_coupling_size_MHz": 2.92, "highest_NQR_line_MHz": 0.486}, "Sn1": {"Vzz_1e21_V_per_m2": -28.9, "asymmetry": 0.0}, "Sn2": {"Vzz_1e21_V_per_m2": -30.2, "asymmetry": 0.0}, "C1": {"Vzz_1e21_V_per_m2": 0.18, "asymmetry": 0.0}, "C2": {"Vzz_1e21_V_per_m2": 0.0}}}, "structure": {"cell": {"a": 3.333, "c": 14.502}, "sites": [["Zr", "1a", 0, 0, 0], ["Zr", "1a", 0, 0, 0.3349], ["Zr", "1b", "1/3", "2/3", 0.5089], ["Nb", "1b", "1/3", "2/3", 0.8333], ["Sn", "1a", 0, 0, 0.676], ["Sn", "1b", "1/3", "2/3", 0.1677], ["C", "1c", "2/3", "1/3", 0.4218], ["C", "1c", "2/3", "1/3", 0.9127]], "relaxed_in": "r²SCAN", "starting_structure": "a calculated one from the Open Quantum Materials Database"}, "ground_state": {"method": "r²SCAN", "program": "dft", "energy_above_hull_meV_per_atom": 12, "magnetic_order": "none"}, "notes_on_the_results": {"notes": ["At Nb, a coarser mesh of k-points changes the gradient by 5%.", "By Löwdin's projections, Nb's d orbitals hold 4.15 electrons, and dxy + dx²−y² − (dxz + dyz)/2 − dz² is −0.11, with z along the axis of Vzz. These counts move charge from anions to cations, so they compare only between sites with like neighbours, and to about 0.03 electron. A positive imbalance makes Vzz more positive, but uneven p orbitals, which aren't counted, often outweigh it.", "At C2, Vzz is under 0.005 in size, and is counted as zero.", "At Zr1, Zr2, Zr3, Sn1, Sn2 and C1, a coarser mesh of k-points may change the gradient by up to a quarter, or by 0.04 × 10²¹ V/m² where it is small."]}, "run_times": {"this_property": ["r²SCAN single point with electric field gradients, 2 runs (8 atoms): 17 s (1,805 k-points) and 27 s (3,042 k-points) on 16 vCPUs (AMD EPYC).", "r²SCAN single point (8 atoms, 900 k-points): 44 s on 4 vCPUs (Intel Xeon).", "Together these used 15 vCPU-minutes."]}}